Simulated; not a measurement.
{"subject": "A step of wet etching: the B–N bond of B(OH)₂–NHSiH₃, attacked in water by HF₂⁻, with 3 further water molecules", "context": "The cluster is a free molecule that stands for one site of SiBN, with no lattice to hold it. The etchant is met in buffered and dilute HF. Clusters and etchants are crossed systematically, so this needn't be a workable etch, and one step's rate isn't a film's etch rate.", "cluster_smiles": "O[B:1](O)[NH:2][SiH3]", "etchant_smiles": "[F-:3].F", "numbered_atoms": "1 is the centre, 2 leaves it, and 3 or an atom like it attacks. Protons on N, O, S and halogens are free to move, so the names are of the starting forms.", "total_charge": -1, "method": {"search": "A learned potential (OrbMol-v2), with a correction for the solvent that we fitted to DFT, searched at random for the complexes, intermediates and saddles, with protons passing directly or by way of the other molecules. It kept only paths on which the named etchant breaks the named bond, though a water may bind the centre too, and which leave the cluster's other bonds whole. So an attack by another of the molecules, on another bond or on a capping group may be faster. Most of that search ran on a quicker network that we taught to copy the potential, which then refined the lowest. All structures are closed shells, so no path by way of radicals, or of the solid's own electrons and holes, was searched.", "structures_and_vibrations": "B3LYP-D4 in PySCF, in a C-PCM continuum of water with SMD's radii (but at least 2 Å for metals), then converged the lowest candidates, followed each saddle downhill to both its ends by relaxations in short steps, and gave the vibrations, by differences of its forces. Its basis is def2-SVP on H to F, and def2-TZVP on heavier atoms without the main groups' f functions, with diffuse functions on N, chalcogens and halogens. Every structure, vibration and energy here is from DFT or beyond. ", "energies": "Final energies are single points by PySCF, in the def2-TZVPD basis with density fitting, in SMD's continuum of water at 25 °C, with SMD18's radii for Br and I and at least 2 Å for each metal. Elements past Kr have def2's scalar-relativistic core potentials, and there is no other relativity, no spin–orbit coupling and no counterpoise correction. The second continuum is C-PCM, with 1.2 times the van der Waals radii (1.32 Å for H, and at least 2.4 Å for metals) and no surface tensions. The values in a vacuum are on the same structures. There most ions with two or more negative charges don't bind their last electrons, which only the basis holds in. CCSD(T) is a composite estimate of its basis limit in a vacuum, with ωB97M-V's solvation energy added: Hartree–Fock in quadruple zeta, MP2's correlation extrapolated from triple and quadruple zeta (both by PySCF), and Psi4's DLPNO-CCSD(T) less its local MP2 in triple zeta, with its normal cut-offs, but for a tight one on pairs and looser ones on triples. The bases are jun-cc-pV(n+d)Z for H, B to F and Al to Cl, cc-pwCVnZ for the d block, and aug-cc-pwCVnZ less its highest diffuse shell for the heavier p block, with core potentials from Cu on. The d block's outer cores and the heavier p block's d shells are correlated, and other cores are frozen. On 14 small reactions of ours, the local approximation was 0.014 eV (0.6% of their mean size) from canonical CCSD(T) on average, and at most 0.04 eV (3%), and bound every complex a little too weakly.", "charges_and_bond_orders": "Charges, Wiberg's bond orders (both in intrinsic atomic orbitals) and frontier levels are ωB97M-V's in SMD. Atoms are numbered by their lines in that point's own structure, and angles are in degrees.", "free_energies": "A free energy adds to each method's energy the zero-point and thermal terms of a rigid rotor and harmonic oscillator, with Grimme's free-rotor entropy for soft modes, at 1 mol/L. Each state is the lowest arrangement that was found for it, with no symmetry number or entropy of conformers, so values are for one bond. Changes of conformer and of hydrogen bonds, the moves of protons away from an intermediate's centre or within the reactants' and products' complexes, and a metal's uptake of water are all taken to be fast.", "barriers_and_rates": "The barrier is the largest rise in free energy along the path, from the separate reactants, their complex, or any intermediate that is reached before that rise's top. B3LYP-D4, with estimated thermal terms, judges which minima off the path are so reached. But where such a minimum seemed deep enough to raise the barrier, and its way in lay within about 30 kJ/mol of that top, ωB97M-V at 25 °C settles it for all methods. Every method's barrier is along the path that is lowest by ωB97M-V, which needn't be its own lowest. Rates are Eyring's, with no tunnelling or recrossing. The continuum is that of pure water at 25 °C at every temperature, which is a rough stand-in for a hot or concentrated bath, and its own entropy is counted in the energy. Bringing molecules together costs a gas's entropy here, so a barrier from the separate reactants probably grows too fast with temperature, by roughly 15 kJ/mol in 100 K, and these rates give no reliable activation energy."}, "known_errors": "These calculations missed their check against measurements, in every method. On 31 measured rates of molecules in water, ωB97M-V's barriers are 13 kJ/mol (17%) off on average, which is over a hundredfold in rate. It orders 49 of 53 clearly different pairs of molecules' rates rightly, but its differences are about as far off as the measured ones are large. Against 19 etch rates of Si, Ge and their compounds, each taken as one site's barrier, it's 27 kJ/mol (30%) off, and orders only 16 of 21 clear pairs rightly, so it doesn't predict selectivities. Its 22 activation energies are 30 kJ/mol (51%) too low on average. No molecule tested an oxidation, fluoride's attack on Si, or any bond of Si or Ge but Si–O, and nothing tested HfO₂, ZrO₂, a low-k film or any III–V compound but AlN. In our own tests, three new searches in place of the one, with an earlier and less thorough way of following them up, moved 102 barriers by 4 kJ/mol (6%) on average, 13 of them by over 10, and by at most 26. Converging and vibrating the structures again in a triple-zeta basis on every atom moved 21 smaller cases' barriers by 1.2 kJ/mol (1.4%) on average, and by at most 4. The forces leave out the grid's response. Adding it, on a finer grid, moved 34 structures' free energies by 0.3 kJ/mol on average (0.4% of a typical barrier), and by at most 3.", "separate_reactants": {"about": "The zero of every level is the cluster alone at 1 mol/L, and the etchant together with its waters at 1 mol/L, each in the continuum. The etchant's waters are arranged as in a further search, for forms with fewer hydrogen bonds, whose softer vibrations lower the free energy. ", "cluster": {"centre": "B2", "centre's_charge": 0.92, "centre's_neighbours": [{"atoms": "B2–N4", "group": "NH(Si), which leaves", "length_ang": 1.428, "bond_order": 1.04, "charge": -1.04, "hydrogen_bonds_accepted": 0}, {"atoms": "B2–O1", "group": "OH", "length_ang": 1.381, "bond_order": 0.98, "charge": -0.75, "hydrogen_bonds_accepted": 0, "angle_from_the_leaving_atom": 118}, {"atoms": "B2–O3", "group": "OH", "length_ang": 1.379, "bond_order": 0.99, "charge": -0.75, "hydrogen_bonds_accepted": 0, "angle_from_the_leaving_atom": 124}], "highest_filled_eV": -9.938, "lowest_empty_eV": 0.649}, "etchant_with_its_waters": {"molecules": "HF₂⁻ + 3 H₂O", "highest_filled_eV": -11.33, "imaginary_modes_counted_as_real_per_cm": ["52i"]}}, "mechanism": "associative: the centre takes a new group, and the bond breaks afterwards", "lowest_path_found": [{"point": "the reactants' complex", "molecules": "BSiH₆NO₂ + HF₂⁻ + 3 H₂O", "free_energy_at_25_C_kJ_per_mol": {"ωB97M-V": 29.0, "PBE0-D3(BJ)": 25.2, "r²SCAN-D4": 19.7, "LC-ωPBE-D3(BJ)": 34.4, "CCSD(T)": 33.8, "ωB97M-V in C-PCM": 26.1}, "energy_without_thermal_terms_by_ωB97M-V_kJ_per_mol": -43.5, "centre": "B2", "centre's_charge": 0.85, "centre's_neighbours": [{"atoms": "B2–N4", "group": "NH(Si), which leaves", "length_ang": 1.44, "bond_order": 1.02, "charge": -1.02, "hydrogen_bonds_accepted": 1}, {"atoms": "B2–O1", "group": "OH", "length_ang": 1.372, "bond_order": 1.04, "charge": -0.75, "hydrogen_bonds_accepted": 0, "angle_from_the_leaving_atom": 119}, {"atoms": "B2–O3", "group": "OH", "length_ang": 1.381, "bond_order": 0.99, "charge": -0.75, "hydrogen_bonds_accepted": 1, "angle_from_the_leaving_atom": 117}]}, {"point": "saddle 1", "what": "Between the two ends of its descents, B2–F6 forms and H17 moves from F7 to O1.", "unstable_mode_per_cm": "244i", "that_mode_mostly_changes": ["B2–F6"], "free_energy_at_25_C_kJ_per_mol": {"ωB97M-V": 76.8, "PBE0-D3(BJ)": 78.4, "r²SCAN-D4": 68.1, "LC-ωPBE-D3(BJ)": 83.7, "CCSD(T)": 85.4, "ωB97M-V in C-PCM": 75.7}, "energy_without_thermal_terms_by_ωB97M-V_kJ_per_mol": 7.7, "centre": "B2", "centre's_charge": 0.86, "centre's_neighbours": [{"atoms": "B2–N4", "group": "NH(Si), which leaves", "length_ang": 1.451, "bond_order": 0.98, "charge": -1.03, "hydrogen_bonds_accepted": 0}, {"atoms": "B2–O1", "group": "OH", "length_ang": 1.421, "bond_order": 0.86, "charge": -0.69, "hydrogen_bonds_accepted": 1, "angle_from_the_leaving_atom": 119}, {"atoms": "B2–O3", "group": "OH", "length_ang": 1.399, "bond_order": 0.94, "charge": -0.75, "hydrogen_bonds_accepted": 0, "angle_from_the_leaving_atom": 116}, {"atoms": "B2–F6", "group": "F", "length_ang": 1.986, "bond_order": 0.26, "charge": -0.63, "hydrogen_bonds_accepted": 2, "angle_from_the_leaving_atom": 102}], "other_changing_bonds": [{"atoms": "O1–H17", "length_ang": 1.383, "bond_order": 0.27}, {"atoms": "F7–H17", "length_ang": 1.024, "bond_order": 0.54}]}, {"point": "intermediate 1", "what": "an adduct", "molecules": "BSiH₆NO₂F⁻ + HF + 3 H₂O", "free_energy_at_25_C_kJ_per_mol": {"ωB97M-V": 51.0, "PBE0-D3(BJ)": 48.4, "r²SCAN-D4": 40.3, "LC-ωPBE-D3(BJ)": 53.3, "CCSD(T)": 56.7, "ωB97M-V in C-PCM": 46.2}, "energy_without_thermal_terms_by_ωB97M-V_kJ_per_mol": -20.6, "centre": "B2", "centre's_charge": 0.89, "centre's_neighbours": [{"atoms": "B2–N4", "group": "NH(Si), which leaves", "length_ang": 1.518, "bond_order": 0.84, "charge": -1.04, "hydrogen_bonds_accepted": 1}, {"atoms": "B2–O1", "group": "OH₂", "length_ang": 1.511, "bond_order": 0.69, "charge": -0.68, "hydrogen_bonds_accepted": 0, "angle_from_the_leaving_atom": 109}, {"atoms": "B2–O3", "group": "OH", "length_ang": 1.465, "bond_order": 0.78, "charge": -0.77, "hydrogen_bonds_accepted": 1, "angle_from_the_leaving_atom": 112}, {"atoms": "B2–F6", "group": "F", "length_ang": 1.443, "bond_order": 0.69, "charge": -0.53, "hydrogen_bonds_accepted": 0, "angle_from_the_leaving_atom": 113}]}, {"point": "saddle 2", "what": "Between the two ends of its descents, H17 moves from O1 to F7 and H23 moves from O10 to N4.", "unstable_mode_per_cm": "783i", "that_mode_mostly_changes": ["O10–H23", "N4–H23"], "free_energy_at_25_C_kJ_per_mol": {"ωB97M-V": 73.4, "PBE0-D3(BJ)": 63.1, "r²SCAN-D4": 52.8, "LC-ωPBE-D3(BJ)": 71.1, "CCSD(T)": 80.8, "ωB97M-V in C-PCM": 68.9}, "energy_without_thermal_terms_by_ωB97M-V_kJ_per_mol": 7.8, "centre": "B2", "centre's_charge": 0.92, "centre's_neighbours": [{"atoms": "B2–N4", "group": "NH₂(Si), which leaves", "length_ang": 1.577, "bond_order": 0.68, "charge": -0.94, "hydrogen_bonds_accepted": 0}, {"atoms": "B2–O1", "group": "OH", "length_ang": 1.477, "bond_order": 0.75, "charge": -0.71, "hydrogen_bonds_accepted": 1, "angle_from_the_leaving_atom": 112}, {"atoms": "B2–O3", "group": "OH", "length_ang": 1.437, "bond_order": 0.87, "charge": -0.81, "hydrogen_bonds_accepted": 0, "angle_from_the_leaving_atom": 109}, {"atoms": "B2–F6", "group": "F", "length_ang": 1.443, "bond_order": 0.69, "charge": -0.53, "hydrogen_bonds_accepted": 0, "angle_from_the_leaving_atom": 106}], "other_changing_bonds": [{"atoms": "O1–H17", "length_ang": 1.297, "bond_order": 0.34}, {"atoms": "N4–H23", "length_ang": 1.215, "bond_order": 0.5}, {"atoms": "F7–H17", "length_ang": 1.071, "bond_order": 0.48}, {"atoms": "O10–H23", "length_ang": 1.315, "bond_order": 0.34}]}, {"point": "intermediate 2", "what": "an adduct", "molecules": "BSiH₇NO₂F + F⁻ + 3 H₂O", "free_energy_at_25_C_kJ_per_mol": {"ωB97M-V": 12.9, "PBE0-D3(BJ)": 14.6, "r²SCAN-D4": 7.6, "LC-ωPBE-D3(BJ)": 14.5, "CCSD(T)": 16.6, "ωB97M-V in C-PCM": 17.9}, "energy_without_thermal_terms_by_ωB97M-V_kJ_per_mol": -65.8, "centre": "B2", "centre's_charge": 0.93, "centre's_neighbours": [{"atoms": "B2–N4", "group": "NH₂(Si), which leaves", "length_ang": 1.625, "bond_order": 0.6, "charge": -0.86, "hydrogen_bonds_accepted": 0}, {"atoms": "B2–O1", "group": "OH", "length_ang": 1.452, "bond_order": 0.82, "charge": -0.78, "hydrogen_bonds_accepted": 1, "angle_from_the_leaving_atom": 106}, {"atoms": "B2–O3", "group": "OH", "length_ang": 1.431, "bond_order": 0.86, "charge": -0.83, "hydrogen_bonds_accepted": 0, "angle_from_the_leaving_atom": 110}, {"atoms": "B2–F6", "group": "F", "length_ang": 1.436, "bond_order": 0.7, "charge": -0.53, "hydrogen_bonds_accepted": 0, "angle_from_the_leaving_atom": 105}]}, {"point": "saddle 3", "what": "Between the two ends of its descents, B2–N4 breaks.", "unstable_mode_per_cm": "179i", "that_mode_mostly_changes": ["B2–N4"], "free_energy_at_25_C_kJ_per_mol": {"ωB97M-V": 35.5, "PBE0-D3(BJ)": 36.4, "r²SCAN-D4": 25.6, "LC-ωPBE-D3(BJ)": 46.4, "CCSD(T)": 43.1, "ωB97M-V in C-PCM": 32.6}, "energy_without_thermal_terms_by_ωB97M-V_kJ_per_mol": -44.4, "centre": "B2", "centre's_charge": 0.97, "centre's_neighbours": [{"atoms": "B2–N4", "group": "NH₂(Si), which leaves", "length_ang": 2.216, "bond_order": 0.22, "charge": -0.96, "hydrogen_bonds_accepted": 0}, {"atoms": "B2–O1", "group": "OH", "length_ang": 1.373, "bond_order": 0.99, "charge": -0.8, "hydrogen_bonds_accepted": 0, "angle_from_the_leaving_atom": 101}, {"atoms": "B2–O3", "group": "OH", "length_ang": 1.379, "bond_order": 0.98, "charge": -0.8, "hydrogen_bonds_accepted": 0, "angle_from_the_leaving_atom": 99}, {"atoms": "B2–F7", "group": "F", "length_ang": 1.386, "bond_order": 0.77, "charge": -0.49, "hydrogen_bonds_accepted": 0, "angle_from_the_leaving_atom": 95}]}, {"point": "the products' complex", "molecules": "BH₂O₂F + SiH₅N + F⁻ + 3 H₂O", "free_energy_at_25_C_kJ_per_mol": {"ωB97M-V": 18.3, "PBE0-D3(BJ)": 13.9, "r²SCAN-D4": 5.6, "LC-ωPBE-D3(BJ)": 25.1, "CCSD(T)": 21.5, "ωB97M-V in C-PCM": 16.0}, "energy_without_thermal_terms_by_ωB97M-V_kJ_per_mol": -53.3, "centre": "B2", "centre's_charge": 1.05, "centre's_neighbours": [{"atoms": "B2–N4", "group": "NH₂(Si), which leaves", "length_ang": 4.299, "bond_order": 0, "charge": -1.01, "hydrogen_bonds_accepted": 1}, {"atoms": "B2–O1", "group": "OH", "length_ang": 1.349, "bond_order": 1.06, "charge": -0.79, "hydrogen_bonds_accepted": 0}, {"atoms": "B2–O3", "group": "OH", "length_ang": 1.353, "bond_order": 1.05, "charge": -0.79, "hydrogen_bonds_accepted": 0}, {"atoms": "B2–F7", "group": "F", "length_ang": 1.368, "bond_order": 0.8, "charge": -0.48, "hydrogen_bonds_accepted": 0}]}], "barrier": {"at_25_C_kJ_per_mol": {"ωB97M-V": 76.8, "PBE0-D3(BJ)": 78.4, "r²SCAN-D4": 68.1, "LC-ωPBE-D3(BJ)": 83.7, "CCSD(T)": 85.4, "ωB97M-V in C-PCM": 75.7}, "range_over_the_methods_kJ_per_mol": 17.3, "that_range_as_percent_of_ωB97M-V's_barrier": 23, "by_ωB97M-V_it_runs": "from the separate reactants to saddle 1", "its_parts_by_ωB97M-V_kJ_per_mol": {"energy_in_a_vacuum": -31.1, "the_continuum": 38.7, "zero_point_energy": 8.5, "thermal_enthalpy": -5.1, "minus_T_times_entropy": 65.7}, "the_same_rise_by_the_structures'_B3LYP-D4_kJ_per_mol": 78.9}, "rates": [{"celsius": 25, "barrier_by_ωB97M-V_kJ_per_mol": 76.8, "log10_of_the_rate_per_second_with_1_mol_per_L_of_etchant": {"ωB97M-V": -0.7, "PBE0-D3(BJ)": -0.9, "r²SCAN-D4": 0.9, "LC-ωPBE-D3(BJ)": -1.9, "CCSD(T)": -2.2, "ωB97M-V in C-PCM": -0.5}, "log10_of_the_dilute_rate_constant_from_the_separate_reactants_by_ωB97M-V_L_per_mol_s": -0.7}, {"celsius": 80, "barrier_by_ωB97M-V_kJ_per_mol": 88.4, "log10_of_the_rate_per_second_with_1_mol_per_L_of_etchant": {"ωB97M-V": -0.2, "PBE0-D3(BJ)": -0.5, "r²SCAN-D4": 1.1, "LC-ωPBE-D3(BJ)": -1.2, "CCSD(T)": -1.5, "ωB97M-V in C-PCM": 0.0}}], "another_path": {"mechanism": "associative: the centre takes a new group, and the bond breaks afterwards", "points": ["the reactants' complex", {"point": "saddle 4", "what": "Between the two ends of its descents, B2–F6 forms.", "unstable_mode_per_cm": "77i", "that_mode_mostly_changes": ["B2–F6"], "free_energy_at_25_C_kJ_per_mol": {"ωB97M-V": 94.4, "PBE0-D3(BJ)": 91.9, "r²SCAN-D4": 81.2, "LC-ωPBE-D3(BJ)": 97.1, "CCSD(T)": 105.5, "ωB97M-V in C-PCM": 98.4}, "energy_without_thermal_terms_by_ωB97M-V_kJ_per_mol": 13.4, "centre": "B2", "centre's_charge": 0.9, "centre's_neighbours": [{"atoms": "B2–N4", "group": "NH₂(Si), which leaves", "length_ang": 1.536, "bond_order": 0.73, "charge": -0.86, "hydrogen_bonds_accepted": 0}, {"atoms": "B2–O1", "group": "OH", "length_ang": 1.368, "bond_order": 1.02, "charge": -0.73, "hydrogen_bonds_accepted": 0, "angle_from_the_leaving_atom": 113}, {"atoms": "B2–O3", "group": "OH", "length_ang": 1.34, "bond_order": 1.13, "charge": -0.75, "hydrogen_bonds_accepted": 0, "angle_from_the_leaving_atom": 123}, {"atoms": "B2–F6", "group": "F", "length_ang": 2.445, "bond_order": 0.12, "charge": -0.71, "hydrogen_bonds_accepted": 2, "angle_from_the_leaving_atom": 90}]}, "intermediate 2", "saddle 3", "the products' complex"], "barrier_at_25_C_kJ_per_mol": {"ωB97M-V": 94.4, "PBE0-D3(BJ)": 91.9, "r²SCAN-D4": 81.2, "LC-ωPBE-D3(BJ)": 97.1, "CCSD(T)": 105.5, "ωB97M-V in C-PCM": 98.4}}, "net_reaction": {"about": "That bond's reaction with the neutral reagent, between separate molecules in the continuum with no explicit water, each at 1 mol/L but for water, which is pure. Against eight measured equilibria, ωB97M-V's net reactions are 28 kJ/mol (109%) too favourable for the four in which HF replaces a borate's OH, and 6 (47%) off on average for the rest. Against the NBS tables (Wagman et al., J. Phys. Chem. Ref. Data 11, Suppl. 2, 1982), ωB97M-V in SMD hydrates a lone HF 14 kJ/mol (43%) too weakly, and a water 4 kJ/mol (16%) too strongly, which by itself makes the side with HF too high.", "smiles": "F + OB(O)N[SiH3] >> N[SiH3] + OB(O)F", "free_energy_at_25_C_kJ_per_mol": {"ωB97M-V": -40.6, "PBE0-D3(BJ)": -38.4, "r²SCAN-D4": -44.7, "LC-ωPBE-D3(BJ)": -37.2, "CCSD(T)": -38.1, "ωB97M-V in C-PCM": -41.1}, "energy_without_thermal_terms_by_ωB97M-V_kJ_per_mol": -33.0}, "other_saddles_or_held_points": {"about": "These are the structures' own B3LYP-D4 energies, with no thermal terms, above the reactants' complex. None is on the paths above.", "list": [{"between": ["intermediate 2", "an adduct"], "is_a_saddle": true, "energy_kJ_per_mol": 34.4, "changing_bonds_ang": ["N–H 1.43", "F–H 1.29", "O–H 1.09", "O–H 1.12"]}]}, "starts_in_the_search": 8554, "series": ["B(OH)₂ bound to a bridge, in which what changes is the group that leaves", "B(OH)₂–NHSiH₃ with each etchant"], "structures_ang": {"the separate cluster": ["O 1.033 0.781 1.234", "B 0.851 0.664 -0.129", "O 1.711 1.351 -0.960", "N -0.219 -0.163 -0.589", "Si -1.334 -1.045 0.408", "H 1.776 1.355 1.473", "H 1.533 1.232 -1.905", "H -0.339 -0.240 -1.598", "H -2.102 -0.143 1.303", "H -0.638 -2.041 1.262", "H -2.271 -1.749 -0.499"], "the reactants' complex": ["O 0.266 -1.783 0.327", "B -0.282 -0.847 -0.512", "O -1.120 0.168 -0.092", "N 0.048 -0.884 -1.913", "Si -0.747 0.036 -3.155", "F 1.622 0.592 3.014", "F 0.226 -1.246 2.940", "O 0.947 2.050 0.772", "O -2.078 -0.066 2.427", "O 2.530 0.945 -1.271", "H 0.170 -1.603 1.293", "H -1.486 0.069 0.825", "H 0.629 -1.667 -2.212", "H -2.205 -0.243 -3.225", "H -0.123 -0.337 -4.448", "H -0.575 1.492 -2.928", "H -1.288 -0.561 2.757", "H 0.150 1.575 0.467", "H 1.208 1.573 1.589", "H 1.880 0.300 -1.602", "H -2.816 -0.692 2.486", "H 0.993 -0.258 2.995", "H 2.048 1.386 -0.534"], "saddle 1": ["O 0.506 -1.241 -0.642", "B 0.910 0.109 -0.465", "O 1.381 0.782 -1.597", "N 1.483 0.509 0.806", "Si 2.215 2.028 1.154", "F -0.909 0.901 -0.382", "F -0.487 -2.081 -2.667", "O -0.586 -2.208 1.617", "O -2.142 0.260 -2.601", "O -1.858 0.173 1.884", "H 0.120 -1.663 0.174", "H 0.937 0.500 -2.409", "H -1.704 -0.582 -2.816", "H 2.561 2.045 2.598", "H 3.458 2.244 0.367", "H 1.324 3.186 0.869", "H -0.063 -1.725 -1.807", "H -1.139 -1.402 1.800", "H -1.221 -2.925 1.466", "H -1.531 0.499 0.992", "H -1.699 0.532 -1.753", "H -2.823 0.145 1.812", "H 1.267 -0.088 1.602"], "intermediate 1": ["O 0.174 -1.385 -0.089", "B 0.565 0.008 0.346", "O -0.592 0.896 0.483", "N 1.588 0.561 -0.629", "Si 2.157 2.189 -0.503", "F 1.083 -0.156 1.683", "F -1.118 -1.679 -2.028", "O -1.268 -2.544 1.900", "O 0.094 0.512 -3.091", "O -2.511 -0.124 2.097", "H -0.315 -1.860 0.635", "H -0.964 1.129 -0.379", "H -0.446 -0.280 -2.881", "H 2.563 2.600 0.872", "H 3.339 2.344 -1.389", "H 1.106 3.141 -0.943", "H -0.480 -1.518 -1.075", "H -1.896 -3.203 1.566", "H -1.809 -1.729 2.063", "H 2.330 -0.111 -0.834", "H 0.662 0.585 -2.284", "H -2.435 0.312 2.959", "H -1.827 0.313 1.522"], "saddle 2": ["O 1.477 -0.914 -0.239", "B 1.372 0.556 -0.334", "O 2.052 1.034 -1.506", "N -0.130 1.036 -0.393", "Si -0.430 2.736 0.030", "F 1.916 1.106 0.884", "F 0.482 -2.196 -1.962", "O 0.442 -1.760 2.120", "O -2.148 -2.087 -0.978", "O -1.539 -0.454 1.086", "H 1.164 -1.270 0.634", "H 2.938 0.650 -1.574", "H -1.999 -1.488 -0.196", "H -1.775 3.094 -0.479", "H -0.408 2.854 1.503", "H 0.583 3.630 -0.572", "H 0.940 -1.611 -1.191", "H -0.406 -1.284 1.832", "H 0.225 -2.704 2.113", "H -0.495 0.832 -1.331", "H -1.262 -2.166 -1.383", "H -2.186 0.056 1.595", "H -0.814 0.350 0.340"], "intermediate 2": ["O -2.371 0.750 0.575", "B -1.235 0.450 1.430", "O -0.298 1.512 1.631", "N -0.498 -0.826 0.746", "Si 1.057 -1.313 1.525", "F -1.673 -0.009 2.718", "F 0.341 -0.176 -1.794", "O 0.744 2.224 -0.867", "O 2.507 -1.609 -2.061", "O -2.272 0.199 -2.164", "H 3.141 -1.239 -1.430", "H 0.068 1.841 0.780", "H 1.691 -1.049 -1.958", "H 1.368 -2.680 1.055", "H 0.882 -1.292 2.989", "H 2.087 -0.357 1.079", "H -2.721 1.630 0.776", "H 0.646 1.318 -1.269", "H 1.699 2.379 -0.823", "H -1.160 -1.611 0.714", "H -2.423 0.422 -1.219", "H -1.300 0.033 -2.176", "H -0.281 -0.597 -0.255"], "saddle 3": ["O -0.790 -1.270 -1.492", "B -0.881 0.019 -1.956", "O -1.797 0.963 -1.541", "N 0.946 0.915 -1.077", "Si 2.331 -0.146 -1.177", "F -1.708 -1.822 0.853", "F -0.472 0.178 -3.271", "O 0.391 -1.375 2.281", "O -2.439 0.666 1.087", "O 0.168 1.318 1.927", "H -1.168 -1.448 -0.584", "H -2.084 0.862 -0.598", "H 0.682 1.166 -0.117", "H 2.114 -1.275 -0.246", "H 3.612 0.519 -0.815", "H 2.449 -0.641 -2.569", "H 1.033 1.785 -1.607", "H -0.409 -1.608 1.722", "H 1.152 -1.712 1.784", "H -1.616 1.047 1.464", "H -2.244 -0.311 1.065", "H 0.336 0.363 2.136", "H 0.396 1.807 2.732"], "the products' complex": ["O -0.997 2.606 0.178", "B -0.364 3.044 1.286", "O -0.041 2.362 2.409", "N 1.056 -0.403 -0.855", "Si 1.229 -1.594 -2.109", "F -1.678 0.171 0.042", "F 0.001 4.363 1.278", "O 1.788 -1.273 1.698", "O -2.505 -1.116 -2.079", "O -0.687 -0.214 2.425", "H -1.270 1.636 0.154", "H -0.294 1.393 2.425", "H 0.089 -0.168 -0.590", "H 0.562 -2.838 -1.653", "H 2.678 -1.843 -2.306", "H 0.646 -1.211 -3.425", "H 1.604 -1.016 0.750", "H 1.841 -2.241 1.691", "H 0.176 -0.661 2.263", "H -2.190 -0.609 -1.284", "H -2.097 -0.669 -2.834", "H 1.573 0.468 -0.996", "H -1.120 -0.186 1.532"], "saddle 4": ["O -1.831 0.817 -1.545", "B -1.066 -0.072 -0.841", "O -1.052 -1.388 -1.095", "N -0.516 0.523 0.464", "Si -1.776 1.122 1.637", "F 1.046 0.459 -1.955", "F 0.520 -2.948 0.072", "O 0.896 -1.349 2.036", "O 2.441 -1.659 -1.330", "O 1.355 2.449 -0.464", "H -2.228 0.426 -2.338", "H -0.426 -1.999 -0.576", "H 0.120 1.324 0.221", "H -2.339 2.363 1.076", "H -1.066 1.361 2.908", "H -2.784 0.051 1.754", "H 0.088 -0.168 0.977", "H 1.843 -1.156 2.098", "H 0.815 -2.053 1.326", "H 1.927 -0.843 -1.576", "H 1.794 -2.197 -0.819", "H 1.311 1.718 -1.164", "H 0.928 3.220 -0.866"]}, "run_times": ["search by a learned potential (OrbMol-v2) plus a model of solvation, 3 runs (11 to 23 atoms): 104 to 956 s each on 16 vCPUs (AMD EPYC, Intel Xeon).", "convergence of saddles, with the descents to their ends, by B3LYP-D4 in C-PCM water, in PySCF, 6 runs (23 atoms): 379 to 688 s each on 8 vCPUs (AMD EPYC, Intel Xeon).", "relaxation of the lowest candidates by B3LYP-D4 in C-PCM water, in PySCF, 4 runs (23 atoms): 214 to 404 s each on 8 vCPUs (AMD EPYC, Intel Xeon).", "vibrations by B3LYP-D4 in C-PCM water, in PySCF, 8 runs (23 atoms): 381 to 592 s each on 16 vCPUs (AMD EPYC, Intel Xeon).", "def2-TZVPD single points in PySCF, in four functionals in SMD water, and in ωB97M-V also in C-PCM and a vacuum, 15 runs (2 to 23 atoms): 11 to 902 s each on 4 vCPUs (AMD EPYC, Intel Xeon).", "relaxation of the lowest candidates by B3LYP-D4 in C-PCM water, in PySCF, 5 runs (2 to 12 atoms): 12 to 105 s each on 4 vCPUs (AMD EPYC).", "vibrations by B3LYP-D4 in C-PCM water, in PySCF, 5 runs (2 to 12 atoms): 7 to 189 s each on 4 vCPUs (AMD EPYC).", "search by a learned potential (OrbMol-v2) plus a model of solvation, 3 runs (2 to 7 atoms): 11 to 35 s each on 4 vCPUs (AMD EPYC)."]}